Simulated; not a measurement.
{"formula": "V4Mo2Cr3", "space_group": "P-3m1", "property": "magnetic ground state among collinear orders", "method": {"name": "r²SCAN", "program": "dft", "known_error": "On metals of V to Ni other than oxides and halides in our tests, it told rightly whether a magnet has a net moment or is an antiferromagnet in 82 of 96, made strong magnets' net moments 14% too large on average, and gave moments to 13 of 22 that have no magnetic order. Its competing phases and elements may have used any of our builds. Put on one zero, their energies agreed within 0.13 meV per atom in nine of ten, but about one magnetic run in fifty ended in another state."}, "notes": ["The moments are spins alone, and a site's is that within a sphere whose radius is about 0.4 of its atom's shortest bond.", "A label such as V1 counts that element's sites, in the structure's order.", "Moments that are too large can reverse the polarisation's sign, as they do in iron.", "r²SCAN puts the magnetic metals Cr, Fe and Co too low in energy beside many of their compounds, so one that has been made can seem unstable, most of all where that element is among its competing phases.", "In our tests r²SCAN made most magnetic metals' net moments too large, a few by over half. A weak moment can be several times too large, and even a large one may not be real."], "caution": "Some of these results are doubtful; see the notes after them.", "structure": {"cell": {"a": 4.196, "c": 7.944}, "sites": [["V", "2c", 0, 0, 0.3321], ["V", "2d", "1/3", "2/3", 0.1096], ["Mo", "2d", "1/3", "2/3", 0.777], ["Cr", "1a", 0, 0, 0], ["Cr", "2d", "1/3", "2/3", 0.4491]], "relaxed_in": "r²SCAN", "starting_structure": "a calculated one from the Alexandria database"}, "values": {"magnetic_order": "ferrimagnetic", "kind_of_order_is_decided_in_this_method": true, "net_moment_μB_per_formula_unit": 0.47, "magnetisation_T": 0.045, "site_moments_μB": {"V1": [0.74, -0.99], "V2": [-0.43, -0.75], "Mo": [0.47, -0.13], "Cr1": 1.5, "Cr2": [2.07, -1.98]}, "spin_polarisation_at_fermi_level_percent": -20, "list_of_orders": [{"order": "the ground state's order (spins opposed in all of the Cr2–Cr2 pairs at 2.55 Å, all of the Cr1–V2 pairs at 2.57 Å and half of the Cr1–V1 pairs at 2.64 Å)", "energy_meV_per_magnetic_atom": -44}, {"order": "spins opposed in all of the Cr2–Cr2 pairs at 2.55 Å, all of the Cr1–V2 pairs at 2.57 Å and none of the Cr1–V1 pairs at 2.64 Å", "energy_meV_per_magnetic_atom": -34}, {"order": "spins opposed in all of the Cr2–Cr2 pairs at 2.55 Å, all of the Cr1–V2 pairs at 2.57 Å and all of the Cr1–V1 pairs at 2.64 Å", "energy_meV_per_magnetic_atom": -30}, {"order": "spins opposed in all of the Cr1–V2 pairs at 2.57 Å and all of the Cr1–V1 pairs at 2.64 Å (0.2 to 0.6 μB on V and 1.4 μB on only 1/3 of the Cr)", "energy_meV_per_magnetic_atom": 0}]}, "ground_state": {"method": "r²SCAN", "program": "dft", "energy_above_hull_meV_per_atom": 65}, "notes_on_the_results": {"notes": ["By their coarse meshes of k-points, the list's energies can be several meV off.", "The polarisation is averaged over about 0.1 eV, and is negative since it favours the minority spin.", "Spins are opposed in all of the Cr2–Cr2 pairs at 2.55 Å and in all of the Cr1–V2 pairs at 2.57 Å.", "This is the lowest state found from 44 collinear starts. The list's distances and energies, per magnetic atom, are from rougher runs with fewer k-points, on one structure close to the final one. With the two compared states relaxed and with the full k-points, this state lies 27 meV per magnetic atom below the state that parallel spins led to. Some spins of a parallel start turned over by themselves, so there is no relaxed parallel state to compare with. The list leaves out further states, from +5.2 up. The atoms that count as magnetic here are 3/4 of the V and all of the Cr."]}}